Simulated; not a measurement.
{"formula": "In(OH)3", "space_group": "R-3", "property": "relaxed structure and ground state", "method": {"name": "r²SCAN", "program": "VASP 6.6.1", "in_general": "The crystal is relaxed with density functional theory in VASP, a plane-wave PAW code, using r²SCAN, a meta-GGA functional, with spin. DFT starts from a learned potential's guess (PET-MAD or PET-OMat) where that lies near the starting structure, and from the starting structure too where the guess goes far. A few collinear magnetic orders are tried wherever a moment survives, and the relaxation keeps the starting symmetry unless such an order lowers it. All this is at 0 K, for perfectly ordered crystals, without zero-point energy, spin–orbit coupling, a Hubbard U or long-range dispersion forces. VASP gives the energies, forces and stresses, and our own optimiser moves the atoms and the cell, with the stress corrected for the finite cutoff.", "caveats": ["The real crystal is cubic, with each H in one of two places at random. This is an ordered model of it."]}, "values": {"volume_Å3_per_atom": 9.04, "density_g_per_cm3": 4.35, "formation_energy_eV_per_atom": -1.375, "cohesive_energy_eV_per_atom": 3.92, "band_gap_eV": 3.57, "least_direct_gap_eV": 3.67, "magnetic_order": "none"}, "structure": {"cell": {"a": 11.311, "c": 6.855}, "sites": [["In", "3a", 0, 0, 0], ["In", "9e", 0.5, 0, 0], ["O", "18f", 0.0071, 0.1629, 0.176], ["O", "18f", 0.0531, 0.2732, 0.604], ["H", "18f", 0.0235, 0.5989, 0.6499], ["H", "18f", 0.0737, 0.881, 0.7376]], "relaxed_in": "r²SCAN", "starting_structure": "a calculated one from the Materials Project", "before_relaxation": {"space_group": "R-3", "cell": {"a": 11.299, "c": 6.842}, "sites": [["In", "3a", 0, 0, 0], ["In", "9e", 0.5, 0, 0], ["O", "18f", 0.0059, 0.1628, 0.1761], ["O", "18f", 0.0541, 0.2744, 0.6059], ["H", "18f", 0.0256, 0.6002, 0.6485], ["H", "18f", 0.0758, 0.8808, 0.7379]]}}, "notes_on_the_results": {"notes": ["Relaxed In(OH)₃: space group R-3, 28 atoms in the primitive cell, 9.04 Å³ per atom, 4.35 g/cm³", "Neighbours: In1 has 6 O at 2.17 Å [InO₆ octahedron]. In2 has 6 O (4 at 2.16 and 2 at 2.20 Å) [InO₆ octahedron, angles 86 to 94°]. O1 has 1 H at 0.99 Å and 2 In at 2.16 and 2.17 Å (In–O–In 134°). O2 has 1 H at 0.98 Å and 2 In at 2.16 and 2.20 Å (In–O–In 132°). H1 has 1 O at 0.98 Å, and faces 1 O at 1.86 Å (O–H···O 176°). H2 has 1 O at 0.99 Å, and faces 1 O at 1.70 Å (O–H···O 173°). The shortest In–In distance is 3.99 Å.", "Formation energy: −1.375 eV per atom, from tetragonal In (space group I4/mmm), O₂ molecules and H₂ molecules.", "Magnetism: no moments survive from a start with parallel spins.", "Band gap (r²SCAN): 3.57 eV, indirect, from the zone-boundary point k = (0, 1, 0.5) to Γ. The least direct gap is 3.67 eV, at Γ. Here k is in the reciprocal axes of the conventional cell."]}, "run_times": {"this_calculation": ["The learned potential PET-MAD, first guess at the structure, which DFT may not use (28 atoms): 15 s on 4 vCPUs (AMD EPYC).", "VASP, r²SCAN single point (28 atoms, 3×3×3 k-mesh, spin-polarised, light settings): 5.7 min on 4 vCPUs (AMD EPYC).", "VASP, r²SCAN single point (28 atoms, 5×5×5 k-mesh): 3.5 min on 16 vCPUs (AMD EPYC).", "The learned potential PET-OMat, finite-difference Hessian to precondition DFT's relaxation (28 atoms): 11 s on 4 vCPUs (Intel Xeon).", "VASP, r²SCAN relaxation (28 atoms, 3×3×3 k-mesh, 2 steps): 3.2 min on 16 vCPUs (AMD EPYC).", "VASP, r²SCAN single point with band energies (28 atoms, 32 k-points, bands at 47 k-points): 7.0 min on 16 vCPUs (AMD EPYC).", "Together these used 4.1 vCPU-hours."]}}